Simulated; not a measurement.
{"title": "H(g) + CH₃* → CH₄(g), at a surface C atom at a step's edge on otherwise H-covered 4H-SiC(0001) with bilayer steps", "sort": "abstraction by a radical", "process": "epitaxy on 4H-SiC from the vapour, or its doping, pretreatment or contamination", "equation": "H(g) + CH₃* → CH₄(g)", "surface": "H-covered 4H-SiC(0001) with bilayer steps: the face that ends in Si, with a strip of the top bilayer, four zigzag chains wide, that runs along ⟨11-20⟩ and repeats every eight. The slab is two atomic layers thinner between the strips. The site is at the edge that ends in atoms with one dangling bond each. At the other edge, a top atom of Si is bonded to the lower terrace, and one of C bears two H. The terraces are far narrower than an off-axis wafer's, and only one of the polytype's two sorts of bilayer is on top. Each dangling bond bears H, except at the reacting site. The site is two neighbouring atoms of a step's edge (C and C), of which the first bears CH₃ and the second H. The step takes place at the first of those two atoms. In the equation, * marks a group on the surface.", "molecules": ["atomic hydrogen"], "series": [{"series": "abstraction by a radical, as the face changes (reaction: H(g) + CH₃* → CH₄(g); crystal: 4H-SiC; cover of the other sites: H; other atom's group: H)", "what_changes": "the face", "here": "(0001) with bilayer steps, at a surface C atom at a step's edge"}, {"series": "abstraction by a radical, as the reaction changes (crystal: 4H-SiC; face: (0001) with bilayer steps; cover of the other sites: H; other atom's group: H; at a surface C atom at a step's edge)", "what_changes": "the reaction", "here": "H(g) + CH₃* → CH₄(g)"}], "method": {"slab": "The slab has 6 atomic layers, and was built at the bulk's r²SCAN+rVV10 lattice constants. Its lowest two layers are held, as is the underside's ending of H. The top's reconstruction and cover were chosen, and weren't tested against others. For this record DFT relaxed all but the 96 held atoms of the slab's 227 (Si₈₀C₈₁H₆₆), in a periodic cell of 12.30 by 21.30 Å at 90° (2.62 nm²) that is 22.5 Å high.", "dft": "Plane-wave PAW DFT in our DFT code, with a cutoff of 510 eV (around which the plane waves fade out), the single k-point (0.25, 0.25), Gaussian smearing of 0.02 eV and a dipole correction. Each gas is one molecule in a box, at the same cutoff. Structures were converged on r²SCAN+rVV10's own forces, to 0.03 eV/Å unless a doubt says otherwise, by our optimiser, in which a learned potential only chooses the next point. Each energy is then a single point with a search for lower electronic states, magnetic ones included. The values in HSE06-D3(BJ), rev-vdW-DF2, RPBE and ωB97M-V are such single points on r²SCAN+rVV10's structures, and not those methods' own minima or saddles. RPBE has no dispersion term, so can put a state that dispersion binds, as it does a large adsorbed molecule, far too high.", "search": "The radical was set down by rule at the most open site, and the path was sought in DFT from there. That came after searches with a learned potential had given no path. Each saddle has a negative curvature in DFT, and was followed down on both sides. Another path, or another reaction altogether, may exist.", "clusters": "A value “on a cluster” is the slab's in ωB97M-V, plus the named method's less ωB97M-V's on C2H13Si3, which is cut from each structure around the reacting atoms, with H on its 7 cut bonds. A gas is its own cluster. Those runs are our DFT code's, all-electron and scalar-relativistic, with the functionals in x2c-TZVPPall with added diffuse functions, and with no counterpoise correction. CCSD(T) is on restricted Hartree–Fock orbitals, with a frozen core and frozen natural orbitals, in x2c-TZVPPall, and MP2 adds the step to x2c-QZVPPall with diffuse functions, without extrapolating. Whatever the cluster leaves out, such as most of a molecule's binding by dispersion, stays the hybrid's. As a test of the cut, the change from r²SCAN+rVV10 to ωB97M-V in the barrier differs by 0.17 eV between cluster and slab, or 19% of that value.", "zero_point_terms": "They are harmonic, from the vibrations of 11 atoms at and around the reacting bonds, with all the others held. Each is for r²SCAN+rVV10's own states, and needn't suit a method whose value is between others.", "warnings": "The optimiser's points go through the program's interface for dynamics, which can warn of a trajectory's energy whenever the search jumps to an unrelated structure. A real change of electronic state at a given structure shows against its single point, and is then listed as a doubt."}, "known_errors": ["This sort of step missed our check against measurements. Against 3 measured activation energies for an H atom to take hydrogen from silicon or diamond, with zero-point terms added and the lowest of our mechanisms for each, r²SCAN+rVV10 was off by 0.15 eV on average (131% of their mean size), and too low in each. Most of that error is diamond's, as silicon has almost no barrier.", "On our structures, mostly of non-metals, VASP's single points repeated 133 of r²SCAN+rVV10's barriers to 0.008 eV on average (1% of their mean size), and 159 reaction energies to 0.012 eV (1%). A finer k-mesh moved such values by under 0.01 eV on average (under 1%), and by 0.17 eV at most.", "Energies are electronic ones, extrapolated to no smearing, with no zero-point, thermal or entropy terms and no spin–orbit coupling. They hold for this slab and coverage, and the slab's size wasn't varied for this case."], "reacting_bonds": {"site_and_mechanism": "the radical bonds to the C atom", "bonds_to_form": ["H228–C224"], "bonds_to_break": ["C30–C224"]}, "outcome": "One saddle was found on the path.", "values": [{"quantity": "barrier", "definition": "The energy of the saddle less that of intermediate 1. That minimum lies above the reactants apart in CCSD(T) on a cluster and ωB97M-V, so there the rise from the gas is larger.", "eV": {"r²SCAN+rVV10": 0.9, "CCSD(T) on a cluster": 1.03, "HSE06-D3(BJ)": 1.03, "rev-vdW-DF2": 0.85, "RPBE": 0.81, "ωB97M-V": 1.09}, "agreement": "The slab's 4 methods with dispersion span 0.24 eV, or 27% of r²SCAN+rVV10's value.", "zero_point_term_to_add_eV": {"r²SCAN+rVV10": 0.01}}, {"quantity": "saddle's energy from the gas", "definition": "The energy of the saddle less that of the reactants apart. It's negative where the saddle lies below the gas's level.", "eV": {"r²SCAN+rVV10": 0.8, "CCSD(T) on a cluster": 1.11, "HSE06-D3(BJ)": 1.03, "rev-vdW-DF2": 0.75, "RPBE": 0.91, "ωB97M-V": 1.19}, "agreement": "The slab's 4 methods with dispersion agree on the sign, and span 0.44 eV, or 55% of r²SCAN+rVV10's value. RPBE, without dispersion, has the same sign as r²SCAN+rVV10.", "zero_point_term_to_add_eV": {"r²SCAN+rVV10": 0.05}}, {"quantity": "reverse barrier", "definition": "The energy of the saddle less that of the path's end.", "eV": {"r²SCAN+rVV10": 2.43, "CCSD(T) on a cluster": 2.53, "HSE06-D3(BJ)": 2.43, "rev-vdW-DF2": 2.32, "RPBE": 2.69, "ωB97M-V": 2.59}, "agreement": "The slab's 4 methods with dispersion span 0.27 eV, or 11% of r²SCAN+rVV10's value.", "zero_point_term_to_add_eV": {"r²SCAN+rVV10": -0.11}}, {"quantity": "largest rise", "definition": "Each method's own largest rise from one state to a later one, between the reactants and the products, among the states that it calculated. In r²SCAN+rVV10 it's from intermediate 1 to the saddle.", "eV": {"r²SCAN+rVV10": 0.9, "CCSD(T) on a cluster": 1.11, "HSE06-D3(BJ)": 1.03, "rev-vdW-DF2": 0.85, "RPBE": 0.91, "ωB97M-V": 1.19}, "agreement": "The slab's 4 methods with dispersion span 0.34 eV, or 38% of r²SCAN+rVV10's value.", "zero_point_term_to_add_eV": {"r²SCAN+rVV10": 0.01}}, {"quantity": "adsorption energy", "definition": "The energy of intermediate 1 less that of the reactants apart. It's negative where the gas binds, before it reacts. That state is only where the aimed path led.", "eV": {"r²SCAN+rVV10": -0.1, "CCSD(T) on a cluster": 0.08, "HSE06-D3(BJ)": 0.0, "rev-vdW-DF2": -0.1, "RPBE": 0.1, "ωB97M-V": 0.09}, "agreement": "The slab's 4 methods with dispersion disagree on the sign, and span 0.19 eV. RPBE, without dispersion, has the opposite sign to r²SCAN+rVV10. CCSD(T) on a cluster has the opposite sign to r²SCAN+rVV10.", "zero_point_term_to_add_eV": {"r²SCAN+rVV10": 0.03}}, {"quantity": "reaction energy", "definition": "The energy of the products apart less that of the reactants apart. It's negative where the step releases energy. The surface after was relaxed from this path's end, and may not be in its lowest form.", "eV": {"r²SCAN+rVV10": -1.49, "CCSD(T) on a cluster": -1.26, "HSE06-D3(BJ)": -1.23, "rev-vdW-DF2": -1.43, "RPBE": -1.87, "ωB97M-V": -1.23}, "agreement": "The slab's 4 methods with dispersion agree on the sign, and span 0.26 eV, or 17% of r²SCAN+rVV10's value. RPBE, without dispersion, has the same sign as r²SCAN+rVV10.", "zero_point_term_to_add_eV": {"r²SCAN+rVV10": 0.14}}, {"quantity": "reaction energy before anything leaves", "definition": "The energy of the path's end less that of the reactants apart.", "eV": {"r²SCAN+rVV10": -1.62, "CCSD(T) on a cluster": -1.42, "HSE06-D3(BJ)": -1.4, "rev-vdW-DF2": -1.57, "RPBE": -1.78, "ωB97M-V": -1.4}, "agreement": "The slab's 4 methods with dispersion agree on the sign, and span 0.22 eV, or 14% of r²SCAN+rVV10's value. RPBE, without dispersion, has the same sign as r²SCAN+rVV10.", "zero_point_term_to_add_eV": {"r²SCAN+rVV10": 0.16}}, {"quantity": "desorption energy of what leaves", "definition": "The energy of the products apart less that of the path's end. It includes the surface's relaxation afterwards, and no barrier to it was searched for.", "eV": {"r²SCAN+rVV10": 0.13, "CCSD(T) on a cluster": 0.17, "HSE06-D3(BJ)": 0.18, "rev-vdW-DF2": 0.14, "RPBE": -0.09, "ωB97M-V": 0.17}, "agreement": "The slab's 4 methods with dispersion agree on the sign, and span 0.05 eV, or 38% of r²SCAN+rVV10's value. RPBE, without dispersion, has the opposite sign to r²SCAN+rVV10.", "zero_point_term_to_add_eV": {"r²SCAN+rVV10": -0.01}}], "rate_constants": {"about": "log₁₀ of rates in s⁻¹ over one saddle at one site, by harmonic transition-state theory. Each takes its method's energies, and r²SCAN+rVV10's quantum vibrations of the atoms that the zero-point terms cover, with those under 50 cm⁻¹ raised to that. The spread is that of the methods with dispersion. It isn't the whole error, since tunnelling, other paths, anharmonic motion and the other atoms' entropy are left out. None is given where a barrier is too low for the theory, or from a molecule that the method binds by under 3kT. They haven't been checked against measurements, and aren't rates of growth or etching.", "tables": [{"of": "From the gas over the saddle. It's for a free site and an ideal gas at 1 Torr, and holds while adsorbed molecules mostly desorb again. None is given where they would mostly fill the site.", "rates": [{"celsius": 1100, "log10_per_second": {"r²SCAN+rVV10": 2.3, "CCSD(T) on a cluster": 1.2, "HSE06-D3(BJ)": 1.5, "rev-vdW-DF2": 2.5, "RPBE": 1.9, "ωB97M-V": 0.9}, "spread_in_decades": 1.6}, {"celsius": 1350, "log10_per_second": {"r²SCAN+rVV10": 2.8, "CCSD(T) on a cluster": 1.8, "HSE06-D3(BJ)": 2.1, "rev-vdW-DF2": 2.9, "RPBE": 2.4, "ωB97M-V": 1.6}, "spread_in_decades": 1.3}, {"celsius": 1600, "log10_per_second": {"r²SCAN+rVV10": 3.1, "CCSD(T) on a cluster": 2.3, "HSE06-D3(BJ)": 2.5, "rev-vdW-DF2": 3.3, "RPBE": 2.9, "ωB97M-V": 2.1}, "spread_in_decades": 1.2}]}]}, "notes": ["Where two minima follow each other on the path, the saddle between them wasn't located. They can differ in conformation or in bonding."], "states": {"about": "All of these are r²SCAN+rVV10's, unless a key names another method. An atom's number is its place in the cell, and a bonded neighbour is any atom within about 1.3 times the sum of the covalent radii, which at a saddle can be a mere contact. Energies count from the surface before the step, with any arriving gas far away. An imaginary wavenumber is from DFT's curvature along a direction that the optimiser's model gave, so its size is a lower limit. Stiff vibrations are the harmonic ones above 1300 cm⁻¹, of the atoms around the reacting bonds alone. Bader's charges are left out where their basins were doubtful, and on a slab with covalent bonds between like atoms, where their signs can mislead. Löwdin's are on another scale, and are too positive by the electrons that their orbitals miss, as their mean shows. Atoms' moments are Hirshfeld's. A slab's gap and edges are those of the whole thin slab at its k-points, surface states and underside included, so they aren't the material's own. Those points omit Γ, so they can overstate even the slab's gap, and serve only to compare states. Where a molecule has no bound empty level, its LUMO is a state of its box. The dipole is the whole cell's, and is positive where its positive end is on top.", "in_order": [{"state": "the surface before the step", "is": "a minimum", "lengths_Å": {"C30–C224": 1.56}, "stiff_vibrations_per_cm": [1404, 1485, 1499, 2163, 2171, 3018, 3092, 3123], "bonded_neighbours_Å": {"C30": "C224 1.56, Si14 1.88, Si15 1.88, Si46 1.92", "C224": "H227 1.09, H225 1.09, H226 1.09, C30 1.56"}, "loewdin_charges_e": {"C30": -0.73, "C224": -0.44, "mean of all atoms": 0.04}, "gap_eV": {"r²SCAN+rVV10": 3.36, "HSE06-D3(BJ)": 3.98}, "band_edges_from_the_vacuum_eV": {"r²SCAN+rVV10": {"highest_filled": -5.92, "lowest_empty": -2.56}, "HSE06-D3(BJ)": {"highest_filled": -6.31, "lowest_empty": -2.32}}, "dipole_e_Å": -2.35}, {"state": "the arriving gas", "is": "an atom of H", "bonded_neighbours_Å": {"H228": "none"}, "loewdin_charges_e": {"H228": 0.0, "mean of all atoms": 0.0}, "moments_muB": {"molecule": 1.0, "H228": 1.0}}, {"state": "the path's start", "is": "a minimum", "energy_eV": -0.04, "lengths_Å": {"H228–C224": 2.88, "C30–C224": 1.56}}, {"state": "intermediate 1", "is": "a minimum", "energy_eV": -0.1, "lengths_Å": {"H228–C224": 3.43, "C30–C224": 1.56}, "stiff_vibrations_per_cm": [1402, 1485, 1497, 2164, 2172, 3022, 3093, 3122], "bonded_neighbours_Å": {"C30": "C224 1.56, Si15 1.88, Si14 1.88, Si46 1.92", "C224": "H225 1.09, H227 1.09, H226 1.09, C30 1.56", "H228": "none"}, "loewdin_charges_e": {"C30": -0.73, "C224": -0.44, "H228": -0.03, "mean of all atoms": 0.04}, "moments_muB": {"cell": 1.0, "H228": 0.75}, "gap_eV": {"r²SCAN+rVV10": 2.95, "HSE06-D3(BJ)": 3.84}, "dipole_e_Å": -2.41}, {"state": "the saddle", "is": "a saddle", "energy_eV": 0.8, "lengths_Å": {"H228–C224": 1.52, "C30–C224": 1.9}, "angles_deg": {"C30–C224–H228": 180}, "imaginary_wavenumber_per_cm": 1227, "stiff_vibrations_per_cm": [1375, 1389, 2156, 2163, 3064, 3229, 3244], "bonded_neighbours_Å": {"C30": "Si15 1.86, Si14 1.86, Si46 1.89, C224 1.90", "C224": "H227 1.08, H225 1.08, H226 1.08, C30 1.90", "H228": "none"}, "loewdin_charges_e": {"C30": -0.78, "C224": -0.5, "H228": 0.04, "mean of all atoms": 0.04}, "moments_muB": {"cell": 1.0, "H228": 0.49, "C30": 0.25}, "gap_eV": {"r²SCAN+rVV10": 2.33, "HSE06-D3(BJ)": 2.83}, "dipole_e_Å": -2.39}, {"state": "the path's end", "is": "a minimum", "energy_eV": -1.62, "lengths_Å": {"H228–C224": 1.09, "C30–C224": 3.53}, "bonded_neighbours_Å": {"C30": "Si14 1.85, Si15 1.85, Si46 1.85", "C224": "H228 1.09, H226 1.09, H225 1.09, H227 1.09", "H228": "C224 1.09"}, "loewdin_charges_e": {"C30": -0.77, "C224": -0.64, "H228": 0.21, "mean of all atoms": 0.04}, "moments_muB": {"cell": 1.0, "C30": 0.6}, "gap_eV": {"r²SCAN+rVV10": 1.72, "HSE06-D3(BJ)": 2.43}, "dipole_e_Å": -2.39}, {"state": "the surface after the step", "is": "a minimum", "stiff_vibrations_per_cm": [2178, 2186], "bonded_neighbours_Å": {"C30": "Si14 1.85, Si15 1.85, Si46 1.85"}, "loewdin_charges_e": {"C30": -0.78, "mean of all atoms": 0.04}, "moments_muB": {"cell": 1.0, "C30": 0.61}, "gap_eV": {"r²SCAN+rVV10": 1.69, "HSE06-D3(BJ)": 2.38}, "band_edges_from_the_vacuum_eV": {"r²SCAN+rVV10": {"highest_filled": -5.95, "lowest_empty": -4.25}, "HSE06-D3(BJ)": {"highest_filled": -6.32, "lowest_empty": -3.94}}, "dipole_e_Å": -2.4}, {"state": "the leaving gas", "is": "a molecule of CH₄", "lengths_Å": {"H228–C224": 1.09}, "bonded_neighbours_Å": {"C224": "H226 1.09, H228 1.09, H227 1.09, H225 1.09", "H228": "C224 1.09"}, "loewdin_charges_e": {"C224": -0.65, "H228": 0.21, "mean of all atoms": 0.04}, "homo_lumo_gap_eV": {"r²SCAN+rVV10": 9.74, "HSE06-D3(BJ)": 10.18}}]}, "structures": {"about": "Positions in Å of the reacting groups and the atoms that hold them, with the vacuum along +z. The slab is periodic in its plane, so two bonded atoms may be printed a cell apart. The minima and saddles are r²SCAN+rVV10's.", "the path's start": "Si14 3.07 8.72 12.75; Si15 6.15 8.72 12.75; C30 4.61 9.65 12.21; Si46 4.61 9.77 10.30; C224 4.61 10.89 13.16; H225 3.74 11.53 13.02; H226 4.61 10.55 14.20; H227 5.49 11.53 13.03; H228 4.58 13.18 14.91", "the saddle": "Si14 3.07 8.73 12.75; Si15 6.15 8.73 12.75; C30 4.61 9.61 12.18; Si46 4.61 9.77 10.29; C224 4.61 11.07 13.38; H225 3.69 11.53 13.05; H226 4.61 10.49 14.29; H227 5.54 11.53 13.06; H228 4.61 12.26 14.34", "the path's end": "Si14 3.06 8.78 12.76; Si15 6.16 8.78 12.76; C30 4.61 9.50 12.06; Si46 4.61 9.75 10.23; C224 4.61 11.86 14.68; H225 3.73 11.92 14.04; H226 4.61 10.93 15.23; H227 5.50 11.91 14.05; H228 4.61 12.70 15.37"}, "run_times": ["relaxations with the learned potential PET-MAD and D3(BJ) (227 atoms): 56 s on 8 vCPUs (AMD EPYC).", "search for the step's paths with the learned potential PET-MAD and D3(BJ), 2 runs (228 atoms): 4,695 to 9,508 s each on 16 vCPUs (AMD EPYC).", "search for the lowest product with the learned potential PET-MAD and D3(BJ), 2 runs (228 atoms): 200 to 299 s each on 16 vCPUs (AMD EPYC).", "r²SCAN+rVV10 relaxation in our DFT code, with the learned potential PET-MAD choosing the steps, 4 runs (223 to 227 atoms): 60 to 984 s each on 16 vCPUs (AMD EPYC, Intel Xeon).", "r²SCAN+rVV10 single point in our DFT code, with a search for lower electronic states, 8 runs (223 to 228 atoms): 102 to 583 s each on 16 vCPUs (AMD EPYC, Intel Xeon).", "r²SCAN+rVV10 relaxation of a molecule in our DFT code, with the learned potential PET-MAD choosing the steps, 3 runs (1 to 5 atoms): 22 to 35 s each on 8 vCPUs (AMD EPYC, Intel Xeon).", "r²SCAN+rVV10 single point of a molecule in our DFT code, with a search for lower electronic states, 3 runs (1 to 5 atoms): 18 to 34 s each on 8 vCPUs (AMD EPYC).", "rev-vdW-DF2 single point of a molecule in our DFT code, with a search for lower electronic states, 3 runs (1 to 5 atoms): 10 to 20 s each on 8 vCPUs (AMD EPYC).", "RPBE single point of a molecule in our DFT code, with a search for lower electronic states, 3 runs (1 to 5 atoms): 7 to 9 s each on 8 vCPUs (AMD EPYC).", "HSE06-D3(BJ) single point of a molecule in our DFT code, with a search for lower electronic states, 3 runs (1 to 5 atoms): 8 to 20 s each on 8 vCPUs (AMD EPYC).", "ωB97M-V single point of a molecule in our DFT code, with a search for lower electronic states, 3 runs (1 to 5 atoms): 18 to 52 s each on 8 vCPUs (AMD EPYC).", "rev-vdW-DF2 single point in our DFT code, with a search for lower electronic states, 3 runs (223 to 227 atoms): 87 to 168 s each on 16 vCPUs (AMD EPYC).", "RPBE single point in our DFT code, with a search for lower electronic states, 3 runs (223 to 227 atoms): 63 to 199 s each on 16 vCPUs (AMD EPYC, Intel Xeon).", "HSE06-D3(BJ) single point in our DFT code, with a search for lower electronic states, 3 runs (223 to 227 atoms): 23 to 27 s each on one H200.", "ωB97M-V single point in our DFT code, with a search for lower electronic states, 3 runs (223 to 227 atoms): 71 to 231 s each on one H200.", "r²SCAN+rVV10 force constants by finite differences in our DFT code, 7 runs (223 to 228 atoms): 1,477 to 5,420 s each on 16 vCPUs (AMD EPYC, Intel Xeon).", "r²SCAN+rVV10 force constants by finite differences in our DFT code, 3 runs (1 to 5 atoms): 24 to 92 s each on 8 vCPUs (AMD EPYC).", "r²SCAN+rVV10 search for saddles and their ends in our DFT code, with the learned potential PET-MAD choosing the steps (228 atoms): 3,568 s on 16 vCPUs (Intel Xeon).", "rev-vdW-DF2 single points on 4 structures in our DFT code, with a search for lower electronic states (228 atoms): 620 s on 16 vCPUs (AMD EPYC).", "RPBE single points on 4 structures in our DFT code, with a search for lower electronic states (228 atoms): 462 s on 16 vCPUs (AMD EPYC).", "HSE06-D3(BJ) single points on 4 structures in our DFT code, with a search for lower electronic states (228 atoms): 101 s on one H100.", "ωB97M-V single points on 4 structures in our DFT code, with a search for lower electronic states (228 atoms): 507 s on one H100.", "single points of a molecule or a capped cluster in HSE06-D3(BJ), ωB97M-V, r²SCAN+rVV10, in a triple-zeta basis, in our DFT code, 7 runs (1 to 18 atoms): 3 to 24 s each on 8 vCPUs (AMD EPYC, Intel Xeon).", "CCSD(T) of a molecule or a capped cluster in a triple-zeta basis, with MP2 in a quadruple-zeta one, in our DFT code, 7 runs (1 to 18 atoms): 2 to 561 s each on 8 vCPUs (AMD EPYC, Intel Xeon)."]}